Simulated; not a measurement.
{"formula": "SrCaSb", "space_group": "I4/mmm", "property": "Seebeck coefficient against doping and temperature", "of": {"carriers": "holes"}, "method": {"name": "Boltzmann equation at a constant relaxation time, on HSE06's bands with spin–orbit coupling, as our own script fitted them to its levels and r²SCAN's", "program": "The DFT code and BoltzTraP2 26.3.1", "known_error": "In our tests on 16 doped crystals with gaps under 1 eV in r²SCAN, it missed 66 measured coefficients by 20 μV/K in the median, and nine in ten by under 70."}, "notes": ["BoltzTraP2 interpolated the bands from 142 k-points that symmetry leaves distinct, and misses further points near the edges by about 5 meV.", "The undoped values hang on the gap, and the coefficient above all on the assumption that electrons and holes have the same relaxation time. At 300 K they hold only for a perfect crystal, since a real one's defects can outnumber so few carriers. At 300 K the coefficient can be tens of μV/K off, since the sums count no state over 18 kT from the Fermi level.", "Each mass is that of one parabolic band with as many holes and the same conductivity or Seebeck coefficient. Those are of the holes alone, and count the undoped crystal's own among them.", "The values without an axis are for grains of all orientations side by side.", "While one sign of carrier conducts, the coefficient depends on how the relaxation time changes with energy, and not on its length. The second set of values has scattering in proportion to the density of states, which in doped crystals missed measurements by more, nearly always falling short, and sometimes had the wrong sign.", "The highest power factor is sought among the dopings of 10¹⁷ to 10²¹ per cm³ that give the coefficient the carriers' own sign, and leave the Fermi level within 0.5 eV of the gap.", "Doping only moves the Fermi level in the static crystal's bands, which is crude at 10²¹ per cm³. Phonon drag and polarons are left out, and whether the crystal can be so doped or so heated isn't calculated."], "caution": "Some of these results are doubtful; see the notes after them.", "structure": {"cell": {"a": 4.866, "c": 17.274}, "sites": [["Sr", "4e", 0, 0, 0.1744], ["Ca", "4c", 0, 0.5, 0], ["Sb", "4e", 0, 0, 0.3692]], "relaxed_in": "r²SCAN+rVV10", "starting_structure": "a calculated one from the Alexandria database"}, "values": {"net_doping_per_cm3": [1e+18, 1e+19, 1e+20, 1e+21], "seebeck_coefficient_microvolt_per_K": {"300 K": [660, 462, 266, 79], "600 K": [-107, 486, 321, 124], "900 K": [-311, -175, 304, 150]}, "seebeck_coefficient_with_scattering_by_density_of_states_microvolt_per_K": {"300 K": [612, 415, 225, 78], "600 K": [-487, 299, 304, 120], "900 K": [-355, -348, 164, 154]}, "seebeck_coefficient_by_axis_microvolt_per_K": {"a": {"300 K": [658, 460, 265, 85], "600 K": [-69, 494, 326, 132], "900 K": [-304, -156, 315, 158]}, "c": {"300 K": [666, 468, 269, 61], "600 K": [-204, 458, 302, 93], "900 K": [-331, -231, 264, 115]}}, "conductivity_over_relaxation_time_1e18_per_ohm_m_s": {"300 K": [0.016, 0.16, 1.5, 12], "600 K": [0.037, 0.12, 1.1, 9.5], "900 K": [0.54, 0.42, 0.95, 7.9]}, "conductivity_over_relaxation_time_by_axis_1e18_per_ohm_m_s": {"a": {"300 K": [0.018, 0.18, 1.7, 13], "600 K": [0.039, 0.14, 1.3, 11], "900 K": [0.59, 0.47, 1.1, 9.6]}, "c": {"300 K": [0.011, 0.11, 1.1, 8.7], "600 K": [0.031, 0.082, 0.78, 6.0], "900 K": [0.44, 0.33, 0.6, 4.4]}}, "undoped_seebeck_coefficient_microvolt_per_K": {"300 K": -709, "600 K": -414, "900 K": -321}, "undoped_seebeck_coefficient_with_scattering_by_density_of_states_microvolt_per_K": {"300 K": -985, "600 K": -508, "900 K": -354}, "undoped_seebeck_coefficient_by_axis_microvolt_per_K": {"a": {"300 K": -665, "600 K": -397, "900 K": -316}, "c": {"300 K": -803, "600 K": -452, "900 K": -337}}, "undoped_conductivity_over_relaxation_time_1e18_per_ohm_m_s": {"300 K": 6e-05, "600 K": 0.05, "900 K": 0.56}, "undoped_conductivity_over_relaxation_time_by_axis_1e18_per_ohm_m_s": {"a": {"300 K": 6.1e-05, "600 K": 0.052, "900 K": 0.61}, "c": {"300 K": 5.7e-05, "600 K": 0.045, "900 K": 0.46}}, "undoped_carriers_of_each_sign_per_cm3": {"300 K": 640000000000000.0, "600 K": 6.6e+17, "900 K": 8.9e+18}, "fermi_level_below_the_valence_band_top_eV": {"300 K": [-0.14, -0.08, -0.02, 0.07], "600 K": [-0.32, -0.21, -0.09, 0.05], "900 K": [-0.37, -0.33, -0.18, 0.02]}, "conductivity_mass_in_electron_masses": {"300 K": [1.8, 1.8, 1.9, 2.4], "600 K": [2.4, 2.5, 2.5, 3.0], "900 K": [3.1, 3.1, 3.1, 3.6]}, "seebeck_mass_in_electron_masses": {"300 K": [3.6, 3.6, 3.6, 2.8], "600 K": [2.8, 2.8, 2.8, 2.3], "900 K": [2.4, 2.4, 2.3, 2.0]}, "highest_power_factor_over_relaxation_time_1e10_W_per_m_K2_s": {"300 K": 13, "600 K": 17, "900 K": 19}, "doping_at_that_power_factor_per_cm3": {"300 K": 3e+20, "600 K": 5e+20, "900 K": 6e+20}, "seebeck_coefficient_at_that_power_factor_microvolt_per_K": {"300 K": 177, "600 K": 189, "900 K": 189}, "gap_of_these_bands_eV": 0.59}, "ground_state": {"method": "r²SCAN+rVV10", "program": "dft", "energy_above_hull_meV_per_atom": 0, "magnetic_order": "none"}, "notes_on_the_results": {"notes": ["The bands are r²SCAN's, corrected by a fit to HSE06's own levels at 63 k-points. Near the edges the fit misses a point that is left out of it by about 17 meV, on average.", "The bands have a gap of 0.59 eV, against a gap of 0.33 eV in r²SCAN with spin–orbit coupling.", "Within 0.3 eV of their top, the valence bands have maxima at a point near k = (0.36, 0.36, 1) (4 valleys). Here k is in the reciprocal axes of the conventional cell. Near the conduction band's bottom the fit misses one of HSE06's own levels by 35 meV. Valleys with a barrier of under 15 meV between them count as one.", "The undoped crystal's own electrons and holes change the coefficient by 10 μV/K or more up to 10¹⁹ per cm³ at 600 K and up to 10²⁰ at 900 K, and the second set's often at heavier doping and lower temperature too. Those values, of which some even have their sign reversed, hang on the gap, and on giving electrons and holes the same relaxation time.", "The remaining notes are on the crystal's structure and ground state.", "In r²SCAN+rVV10, a gap as narrow as this crystal's is often half the real one, or less."]}, "run_times": {"this_property": ["r²SCAN single point, 2 runs (6 atoms): 6 s (75 k-points) and 10 s (243 k-points) on 4 vCPUs (AMD EPYC).", "r²SCAN single point with band energies, 2 runs (6 atoms, 147 k-points): 8 s (bands at 23 k-points) and 16 s (bands at 62 k-points) on 4 vCPUs (AMD EPYC).", "r²SCAN+SOC single point with band energies, 3 runs (6 atoms, 100 k-points): from 10 s (bands at 30 k-points) to 18 s (bands at 75 k-points) on 16 vCPUs (AMD EPYC), summing to 41 s.", "r²SCAN+SOC single point with band energies, 3 runs (6 atoms, 100 k-points): from 16 s (bands at 14 k-points) to 19 s (bands at 13 k-points) on 4 vCPUs (AMD EPYC), summing to 54 s.", "Gaussian-process model of a hybrid's correction to the bands, 4 runs: 1 s each on 4 vCPUs (Intel Xeon), summing to 4 s.", "HSE06+SOC single point with band energies, 3 runs (6 atoms, 32 k-points, light settings): from 43 s (bands at 21 k-points) to 51 s (bands at 17 k-points) on 16 vCPUs (AMD EPYC), summing to 2.4 min.", "BoltzTraP2, band interpolation and Boltzmann transport (6 atoms, 6 bands, 142 irreducible k-points): 3 s on 4 vCPUs (Intel Xeon).", "BoltzTraP2, band interpolation and search for valleys (6 atoms, 6 bands, 142 irreducible k-points): 2 s on 4 vCPUs (Intel Xeon).", "Together these used 56 vCPU-minutes."]}}